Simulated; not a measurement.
{"formula": "CaLa2FeO6", "space_group": "C2/m", "property": "phonon spectrum", "method": {"name": "harmonic phonons by finite displacements in r²SCAN+U", "program": "Our DFT code for the forces and phonopy 4.13 for the interpolation, with our own scripts for the force constants and sums", "known_error": "In our tests of r²SCAN, 11 of 136 crystals with a measured structure had an imaginary mode, and in 7 crystals whose lowest mode was at 20i to 73i cm⁻¹, VASP's lay within 9 cm⁻¹ of it."}, "notes": ["The force constants are from frozen waves at 8 distinct wavevectors, on a superlattice that is at least 11 Å across.", "Its magnetic state has less symmetry than its space group, as has any distortion that comes with it, which can split modes, and where it makes two kinds of one named point, the softer is listed.", "The LO–TO splitting is from Born charges and ε∞ found by perturbation theory in our DFT code with PBEsol+U, on the crystal as relaxed in PBEsol+U, with a U of 3.5 eV on Fe, so the longitudinal modes and the highest frequency are less sure than the rest.", "The optical frequencies at Γ are without the shift of the longitudinal modes.", "The zone's boundary is listed only where a wave doubles the cell.", "The dispersion's lines are in the reciprocal axes of the conventional cell, and run from Γ up to the wave that doubles the primitive cell. A point with * is interpolated, which is least sure for the lowest branches, and can make a real mode imaginary. At ζ = 0 the longitudinal modes have their shift for that direction. The moments make some equivalent directions unlike. Each line is only one of those, and its indices don't say which.", "A negative frequency is an imaginary one.", "Wavevectors q are in the reciprocal axes of the conventional cell.", "The remaining notes are on the crystal's structure and ground state.", "In our tests on oxides, the gap in r²SCAN with a U missed measured ones by 0.5 eV on average, and was about as often too wide as too narrow.", "r²SCAN+U can choose the wrong magnetic order, or give one to a crystal that really has none."], "caution": "Some of these results are doubtful; see the notes after them.", "structure": {"cell": {"a": 9.909, "b": 5.538, "c": 5.704, "beta": 121.24}, "sites": [["Ca", "2a", 0, 0, 0], ["La", "4i", 0.2426, 0, 0.7312], ["Fe", "2d", 0, 0.5, 0.5], ["O", "4i", 0.2621, 0, 0.1514], ["O", "8j", 0.0621, 0.2654, 0.3408]], "relaxed_in": "r²SCAN+U (U = 2.5 eV on Fe)", "starting_structure": "a calculated one from the Materials Project"}, "values": {"has_imaginary_modes": true, "most_imaginary_frequency_cm-1": -78, "most_imaginary_at": "q = (1, 0, 0)", "highest_frequency_cm-1": 689, "optical_frequencies_at_gamma_cm-1": [63, 87, 127, 128, 164, 171, 184, 203, 210, 212, 255, 277, 299, 317, 329, 353, 381, 388, 407, 407, 411, 426, 455, 476, 573, 602, 659], "highest_longitudinal_frequency_at_gamma_cm-1": 686, "frequencies_at_zone_boundary_cm-1": {"q = (1, 0, 0)": [-78, 75, 76, 98, 126, 126, 128, 150, 160, 165, 174, 226, 242, 294, 296, 306, 315, 318, 354, 363, 376, 395, 421, 476, 479, 497, 504, 575, 619, 660], "q = (1, 0, 1/2)": [-40, 76, 88, 90, 104, 116, 134, 137, 194, 196, 218, 223, 245, 261, 265, 278, 299, 312, 329, 374, 378, 388, 414, 443, 483, 500, 508, 577, 661, 686], "q = (0, 0, 1/2)": [-34, 44, 79, 81, 98, 108, 123, 159, 166, 185, 212, 231, 253, 268, 276, 291, 295, 331, 333, 377, 385, 402, 427, 431, 479, 488, 527, 574, 660, 665], "q = (1/2, 1/2, 0)": [59, 69, 76, 84, 124, 125, 154, 170, 175, 198, 219, 240, 269, 272, 287, 299, 307, 323, 358, 372, 373, 407, 420, 438, 448, 468, 511, 579, 651, 668], "q = (1/2, 1/2, 1/2)": [69, 72, 80, 92, 101, 135, 141, 161, 162, 185, 227, 232, 259, 272, 279, 281, 304, 328, 328, 364, 388, 409, 413, 444, 473, 484, 577, 586, 613, 645]}, "dispersion_cm-1": {"(ζ, 0, 0)": {"ζ = 0": [0, 0, 0, 63, 87, 127, 127, 164, 175, 185, 203, 212, 253, 255, 299, 308, 329, 353, 374, 381, 388, 407, 411, 426, 452, 476, 505, 573, 624, 659], "ζ = 1/2*": [-64, 57, 84, 90, 91, 111, 144, 147, 173, 177, 185, 211, 232, 282, 307, 310, 315, 334, 365, 374, 383, 389, 419, 452, 476, 482, 506, 574, 621, 661], "ζ = 1": [-78, 75, 76, 98, 126, 126, 128, 150, 160, 165, 174, 226, 242, 294, 296, 306, 315, 318, 354, 363, 376, 395, 421, 476, 479, 497, 504, 575, 619, 660]}, "(0, ζ, 0)": {"ζ = 0": [0, 0, 0, 87, 127, 127, 164, 168, 171, 184, 203, 210, 212, 273, 277, 317, 329, 334, 353, 388, 404, 407, 407, 411, 426, 455, 476, 602, 659, 671], "ζ = 1/2*": [44, 72, 76, 102, 105, 139, 145, 160, 196, 206, 216, 241, 271, 279, 282, 285, 301, 321, 351, 372, 396, 399, 425, 425, 448, 472, 512, 579, 647, 671], "ζ = 1": [-78, 75, 76, 98, 126, 126, 128, 150, 160, 165, 174, 226, 242, 294, 296, 306, 315, 318, 354, 363, 376, 395, 421, 476, 479, 497, 504, 575, 619, 660]}, "(0, 0, ζ)": {"ζ = 0": [0, 0, 0, 63, 87, 127, 127, 164, 172, 189, 203, 212, 251, 255, 280, 299, 329, 353, 381, 388, 396, 407, 410, 426, 449, 476, 509, 573, 646, 659], "ζ = 1/4*": [19, 46, 55, 84, 102, 116, 134, 135, 172, 180, 191, 235, 246, 269, 278, 295, 307, 340, 361, 379, 388, 397, 424, 434, 471, 478, 519, 574, 653, 663], "ζ = 1/2": [-34, 44, 79, 81, 98, 108, 123, 159, 166, 185, 212, 231, 253, 268, 276, 291, 295, 331, 333, 377, 385, 402, 427, 431, 479, 488, 527, 574, 660, 665]}}, "density_of_states": {"bin_width_cm-1": 40, "percent_of_modes": [1, 7, 9, 7, 9, 6, 7, 11, 5, 8, 7, 5, 5, 1, 3, 2, 5, 0], "percent_imaginary": 0.9}, "mean_frequency_cm-1": null, "zero_point_energy_meV_per_atom": null, "vibrational_entropy_J_per_K_mol_atoms": null, "isochoric_heat_capacity_J_per_K_mol_atoms": null}, "ground_state": {"method": "r²SCAN+U", "program": "our DFT code", "energy_above_hull_meV_per_atom": 71, "magnetic_order": "antiferromagnetic"}, "notes_on_the_results": {"notes": ["There are imaginary modes at 3 of the 8 wavevectors that were calculated. The lowest calculated mode is 78i cm⁻¹ at the zone-boundary point q = (1, 0, 0). It has 55% of its kinetic energy on La and 45% on O, and moves the atoms mostly along b. O moves furthest. So the crystal would distort at 0 K, unless zero-point motion prevents it. Heat can make such a structure stable, which harmonic phonons can't show.", "The sums over the modes don't count as values, since they need every mode to be real. With every imaginary mode, which is 0.9% of all, taken as a real one of the same size, the sums over the zone give a mean frequency of 302 cm⁻¹, a zero-point energy of 56.1 meV per atom, and at 298 K an entropy of 23.4 and a heat capacity of 20.4 J/(K·mol of atoms).", "The forces are those of its calculated antiferromagnetic order at 0 K.", "The remaining notes are on the crystal's structure and ground state.", "The crystal's relaxation began in space group P-1 with 10 atoms in the primitive cell, and ended within 0.03 Å of the higher symmetry of space group C2/m."]}, "run_times": {"this_property": ["Our DFT code, r²SCAN+U single point, 151 runs (spin-polarised): from 13 s (20 atoms, 96 k-points) to 2.6 min (40 atoms, 48 k-points) on 16 vCPUs, summing to 2.2 h.", "Our DFT code, PBEsol+U single point, 4 runs (20 atoms, spin-polarised): from 17 s (24 k-points, light settings) to 25 s (36 k-points) on 4 vCPUs (Intel Xeon), summing to 80 s.", "Our DFT code, PBEsol+U single point (20 atoms, 150 k-points, spin-polarised): 36 s on 16 vCPUs (Intel Xeon).", "Our DFT code, PBEsol+U search for the lowest filling of the orbitals, 2 runs (20 atoms, 12 k-points, spin-polarised, light settings): 15 to 25 s each on 4 vCPUs (Intel Xeon).", "Our DFT code, PBEsol+U relaxation (20 atoms, 72 k-points, spin-polarised, 6 steps): 29 s on 16 vCPUs (Intel Xeon).", "Our DFT code, PBEsol+U single point with band energies, 2 runs (20 atoms, 150 k-points, spin-polarised): 40 s (bands at 51 k-points) and 50 s (bands at 276 k-points) on 16 vCPUs (Intel Xeon).", "Our DFT code, PBEsol+U DFPT permittivity and Born charges with their ground state (20 atoms, 90 k-points, further k-points of its own for the field's response, spin-polarised): 2.1 min on 16 vCPUs (Intel Xeon).", "phonopy, phonon spectrum and thermal properties from given force constants (10 atoms): 6 s on 4 vCPUs (AMD EPYC).", "phonopy, phonon density of states from given force constants (10 atoms): 4 s on 4 vCPUs (AMD EPYC).", "phonopy, phonon dispersion from given force constants (10 atoms): 2 s on 4 vCPUs (AMD EPYC).", "Together these used 37 vCPU-hours."]}}